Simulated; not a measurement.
{"formula": "CdSO4·H2O", "space_group": "P2_1/c", "property": "point defect", "of": {"defect": "Ag on Cd's site"}, "method": {"name": "HSE06 supercell at one k-point, with the atoms held where r²SCAN left them after a search in PBEsol, and corrected for its size", "program": "VASP 6.6.1, with our DFT code for the band gap and the permittivities, and pydefect 0.10.1 for the correction"}, "notes": ["Charges from +3 to −3 were calculated, in a supercell of 108 atoms whose images lie 10.6 Å apart. There, at one mean-value k-point, away from Γ, VASP relaxed 22 defect structures with PBEsol, and then, with r²SCAN, the best at each charge that the defect held. A relaxation stops, often at its first step in the second functional, once it is predicted to gain under 4 meV more in the first or 8 meV in the second, and that gain is counted. One that runs out of steps may have up to 50 meV left. The size correction (after Kumagai and Oba) uses a static permittivity of 6.5 to 7.8 by axis.", "Where Ag has a partly filled d or f shell, its levels are less sure, since its structures and spins come from semilocal functionals, and a hybrid too can misplace such a shell.", "Each charge's spin was chosen at a k-point that splits degenerate levels, and in PBEsol unless another came close there, so a higher one may be the true one. Only the nearest neighbours are listed, so longer bonds may be left out.", "The remaining notes are on the crystal's structure and ground state.", "The gap in r²SCAN is typically 20 to 30% too narrow, by our tests."], "caution": "Some of these results are doubtful; see the notes after them.", "structure": {"cell": {"a": 7.646, "b": 7.438, "c": 8.168, "beta": 122.5}, "sites": [["Cd", "4e", 0.2162, 0.2389, 0.4547], ["H", "4e", 0.2071, 0.5199, 0.6908], ["H", "4e", 0.4267, 0.0696, 0.3003], ["S", "4e", 0.2562, 0.6185, 0.2425], ["O", "4e", 0.1135, 0.7356, 0.6148], ["O", "4e", 0.1328, -0.0001, 0.7885], ["O", "4e", 0.2771, 0.098, 0.235], ["O", "4e", 0.3302, 0.5142, 0.1349], ["O", "4e", 0.4351, 0.6979, 0.4161]], "relaxed_in": "r²SCAN", "starting_structure": "a calculated one from the Materials Project"}, "values": {"host_band_gap_eV": 5.62, "stable_charges": [1, 0, -1], "transition_levels": [{"charges": "+1/0", "above_valence_band_eV": 0.36, "below_conduction_band_eV": 5.26}, {"charges": "0/-1", "above_valence_band_eV": 2.08, "below_conduction_band_eV": 3.54}]}, "ground_state": {"method": "r²SCAN", "program": "our DFT code", "energy_above_hull_meV_per_atom": 0, "magnetic_order": "none"}, "notes_on_the_results": {"notes": ["VASP then ran HSE06 on three of the defect's structures and on the perfect cell, with the atoms held. Those are the states that were stable in r²SCAN or might become so, with any other spin that lay lowest in PBEsol but that neither of the two could hold, and the hybrid hasn't tested any other charge. The valence-band top is the perfect cell's highest level, moved by r²SCAN's step from its k-point to the true top, and the gap of 5.6 eV is HSE06's by our DFT code.", "As the Fermi level rises through the gap, the defect's charge goes from +1 to 0, then −1. (+1/0) lies 0.36 eV above the valence-band top and 5.26 eV below the conduction-band bottom. (0/−1) lies 2.08 eV above the valence-band top and 3.54 eV below the conduction-band bottom.", "Counting from the valence-band top, the study from r²SCAN's energies, in the same gap, has (+1/0) at 0.87 eV; (0/−1) at 2.35 eV.", "At a charge of −1, it has 7 O at 2.43 to 2.88 Å and 3 H at 2.85 to 2.94 Å, where Cd had 7 O at 2.26 to 2.92 Å and 3 H at 2.78 to 2.86 Å. At a charge of 0, with one unpaired electron and 60% of the atoms' spin on one Ag, it has 6 O at 2.14 to 2.50 Å, where Cd had 6 O at 2.26 to 2.41 Å. At a charge of +1, with two unpaired electrons and 39% of the atoms' spin on one Ag, it has 6 O at 2.18 to 2.27 Å and 1 H at 2.59 Å, where Cd had 6 O at 2.26 to 2.41 Å and 1 H at 2.78 Å.", "In r²SCAN another spin lay about as low at a charge of +1. The hybrid may not have been run with that spin, so such a charge may be more stable than it seems here.", "In the study in r²SCAN, the last hole at a charge of +1 is bound hardly more deeply, if at all, than one that traps itself in the perfect crystal, which gains 0.85 eV with its self-interaction avoided. So it may belong or pass to the host, and that charge may not be stable. HSE06 often makes so wide a gap too narrow, by a few tenths of an eV or, in the widest, by over 2 eV, so levels may lie further from one edge or both than is given, and one just inside the true gap may be missed."], "on_the_method": {"known_error": "Only two deep acceptors' levels were checked, which were 0.06 and 0.13 eV deeper than measured."}}, "run_times": {"this_property": ["Our DFT code, r²SCAN single point (36 atoms, 3×3×3 k-mesh): 8 s on 4 vCPUs (AMD EPYC).", "Our DFT code, HSE06 single point (36 atoms, 20 k-points): 95 s on 16 vCPUs (AMD EPYC).", "Our DFT code, r²SCAN single point with band energies (36 atoms, 48 k-points, bands at 4 k-points): 8 s on 16 vCPUs (AMD EPYC).", "Our DFT code, r²SCAN DFPT Γ-point phonons, permittivity and Born charges with their ground state (36 atoms, 3×3×3 k-mesh, further k-points of its own for the field's response): 82 s on 16 vCPUs (AMD EPYC).", "pydefect, finite-size charge corrections, 25 runs: 2 to 3 s each on 4 vCPUs, summing to 51 s.", "Its runs, timed or not, include those on the perfect crystal, and the semilocal search for the defect's structures."]}}